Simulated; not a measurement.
{"formula": "C18H26MgN8O10S2", "space_group": "P-1", "property": "effective masses", "method": {"name": "r²SCAN+rVV10 without spin–orbit coupling or phonons, as the bare bands' conductivity masses, averaged over each edge's carriers at 300 K", "program": "The DFT code and BoltzTraP2 26.3.1"}, "notes": ["A carrier's mass is the harmonic mean over directions.", "The distance to the next band is the least at one k-point, among the states within 0.1 eV of the edge.", "A density-of-states mass gives the effective density of states at 300 K, and can lie under the conductivity mass where a band isn't parabolic.", "Values are capped at 50 mₑ. A heavier mass is only rough, and the interpolation's noise can make it far too light.", "Coordinates of k are in the reciprocal axes of the conventional cell.", "The remaining notes are on the crystal's structure and ground state.", "In a crystal of molecules, the gap in r²SCAN+rVV10 was typically 35 to 45% narrower than by G₀W₀ in our tests."], "structure": {"cell": {"a": 6.712, "b": 7.385, "c": 13.131, "alpha": 90.93, "beta": 96.84, "gamma": 101.8}, "sites": [["Mg", "1a", 0, 0, 0], ["C", "2i", 0.0464, 0.4802, 0.7267], ["C", "2i", 0.1722, 0.8728, 0.4063], ["C", "2i", 0.1954, 0.6921, 0.4219], ["C", "2i", 0.2311, 1.0029, 0.4877], ["C", "2i", 0.2835, 0.6415, 0.5158], ["C", "2i", 0.3154, 0.954, 0.5823], ["C", "2i", 0.3445, 0.7744, 0.5953], ["C", "2i", 0.412, 0.4654, 0.8365], ["C", "2i", 0.4254, 0.6511, 0.1424], ["O", "2i", 0.062, 0.2759, 0.9733], ["O", "2i", 0.2247, 0.9427, 0.9144], ["O", "2i", 0.224, 0.0523, 0.1248], ["O", "2i", 0.259, 0.5725, 0.0921], ["O", "2i", 0.47, 0.8167, 0.1766], ["N", "2i", 0.054, 0.6396, 0.7768], ["N", "2i", 0.1135, 0.2992, 0.2631], ["N", "2i", 0.126, 0.553, 0.3423], ["N", "2i", 0.2231, 0.4107, 0.3337], ["H", "2i", 0.0586, 0.6744, 0.0537], ["H", "2i", 0.1427, 0.3674, 0.025], ["H", "2i", 0.1109, 0.9125, 0.3318], ["H", "2i", 0.1918, 0.8299, 0.8705], ["H", "2i", 0.1959, 0.1166, 0.1851], ["H", "2i", 0.2129, 0.1436, 0.4757], ["H", "2i", 0.3032, 0.5007, 0.526], ["H", "2i", 0.323, 0.0321, 0.8822], ["H", "2i", 0.3101, 0.9625, 0.1461], ["H", "2i", 0.3416, 0.4812, 0.9061], ["H", "2i", 0.3635, 0.0556, 0.6455], ["H", "2i", 0.4163, 0.7369, 0.6679], ["H", "2i", 0.4804, 0.6019, 0.812], ["S", "2i", 0.2196, 0.3371, 0.7389]], "relaxed_in": "r²SCAN+rVV10", "starting_structure": "a measured one from the Crystallography Open Database"}, "values": {"electron_mass_mₑ": 5.2, "electron_masses_by_direction_mₑ": {"at 15° from the normal to the ac plane": 2.6, "at 15° from a": 5.3, "normal to the ab plane": "over 50"}, "electron_density_of_states_mass_mₑ": 4.8, "effective_density_of_conduction_states_at_300_K_per_cm3": 2.6e+20, "conduction_bottom_at": "zone-boundary point k = (0, 0.5, 0)", "distance_to_the_next_conduction_band_eV": 0.15, "hole_mass_mₑ": "over 50", "hole_masses_by_direction_mₑ": {"at 25° from [101]": 34, "at 14° from [11−1]": "over 50", "at 20° from [1−10]": "over 50"}, "hole_density_of_states_mass_mₑ": 20, "effective_density_of_valence_states_at_300_K_per_cm3": 2.2e+21, "valence_top_at": "zone-boundary point k = (0, 0, 0.5)", "distance_to_the_next_valence_band_eV": 0.0}, "ground_state": {"method": "r²SCAN+rVV10", "program": "dft", "energy_above_hull_meV_per_atom": 218, "magnetic_order": "none"}, "notes_on_the_results": {"notes": ["Electrons, whose edge lies at the zone-boundary point k = (0, 0.5, 0): 2.57 mₑ at 15° from the normal to the ac plane, 5.30 at 15° from a and 430 normal to the ab plane, with a harmonic mean of 5.17. Their density-of-states mass, with all bands and valleys, is 4.78 mₑ. At the edge's own wavevector, the next band lies 0.27 eV higher. Among the states within 0.1 eV of the edge, that vertical distance falls to about 0.15 eV.", "Holes, whose edge lies at the zone-boundary point k = (0, 0, 0.5): 34.4 mₑ at 25° from [101], 120 at 14° from [11−1] and 170 at 20° from [1−10], with a harmonic mean of 70. Their density-of-states mass, with all bands and valleys, is 20.0 mₑ. At the edge's own wavevector, the next band lies 0.04 eV lower. Among the states within 0.1 eV of the edge, that vertical distance falls to zero.", "The remaining notes are on the crystal's structure and ground state.", "Its volume ends 6% smaller than in the measured structure from which it began. The calculation leaves out thermal and zero-point expansion."], "on_the_method": {"known_error": "We have no test on crystals of molecules or on bands as narrow as its electrons' and holes', whose masses depend strongly on the functional, and whose real carriers often hop as small polarons."}}, "run_times": {"this_property": ["r²SCAN+rVV10 single point with band energies, 4 runs (65 atoms, 18 k-points): from 37 s (bands at 51 k-points) to 1.8 min (bands at 294 k-points) on 16 vCPUs (Intel Xeon), summing to 5.1 min.", "BoltzTraP2, band interpolation and Boltzmann transport (65 atoms, 6 bands, 305 irreducible k-points): 3 s on 4 vCPUs (AMD EPYC).", "Together these used 82 vCPU-minutes."]}}